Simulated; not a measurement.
{"formula": "CsB3O5", "space_group": "P2_12_12_1", "property": "relaxed structure and ground state", "method": {"name": "r²SCAN", "program": "ABINIT 10.8.3", "in_general": "The crystal is relaxed with density functional theory in ABINIT, a plane-wave PAW code, using r²SCAN, a meta-GGA functional, with spin. DFT starts from a learned potential's guess (PET-MAD or PET-OMat) where that lies near the starting structure, and from the starting structure too where the guess goes far. A few collinear magnetic orders are tried wherever a moment survives, and the relaxation keeps the starting symmetry unless such an order lowers it. All this is at 0 K, for perfectly ordered crystals, without zero-point energy, spin–orbit coupling, a Hubbard U or long-range dispersion forces. ABINIT's PAW files are the JTH set, which was made with PBE.", "caveats": ["With this program's PAW files, the formation energies of some oxides, nitrides and fluorides lay 0.04 to 0.07 eV per atom from another program's in tests."]}, "structure": {"cell": {"a": 6.237, "b": 8.533, "c": 9.255}, "sites": [["Cs", "4a", 0.0177, 0.2421, 0.1315], ["B", "4a", 0.0285, 0.9247, 0.8053], ["B", "4a", 0.0731, 0.1478, 0.6462], ["B", "4a", 0.2357, 0.6294, 0.0313], ["O", "4a", 0.0373, 0.7708, 0.7698], ["O", "4a", 0.0843, 0.5647, 0.9453], ["O", "4a", 0.1265, 0.478, 0.5978], ["O", "4a", 0.1657, 0.0299, 0.743], ["O", "4a", 0.2479, 0.215, 0.5593]], "relaxed_in": "r²SCAN", "starting_structure": "a measured one from the Crystallography Open Database", "before_relaxation": {"space_group": "P2_12_12_1", "cell": {"a": 6.213, "b": 8.521, "c": 9.17}, "sites": [["Cs", "4a", 0.0196, 0.2412, 0.1293], ["B", "4a", 0.0288, 0.9247, 0.8051], ["B", "4a", 0.0755, 0.149, 0.6477], ["B", "4a", 0.2342, 0.629, 0.0306], ["O", "4a", 0.0376, 0.772, 0.7672], ["O", "4a", 0.0857, 0.5656, 0.9435], ["O", "4a", 0.127, 0.4786, 0.5974], ["O", "4a", 0.1679, 0.0306, 0.7449], ["O", "4a", 0.248, 0.2147, 0.5589]]}}, "values": {"volume_Å3_per_atom": 13.68, "density_g_per_cm3": 3.31, "formation_energy_eV_per_atom": -2.581, "band_gap_eV": 6.09, "least_direct_gap_eV": 6.09, "magnetic_order": "none"}, "measured": ["Measured at an unlisted temperature: a = 6.213 Å, b = 8.521 Å and c = 9.170 Å (Krogh-Moe, Acta Crystallographica B, 1974; COD 2105428). The relaxed volume is 1.5% larger. In the measured cell, the relaxed fractional coordinates put every atom within 0.03 Å of its measured place."], "notes_on_the_results": {"notes": ["Relaxed CsB₃O₅: space group P2_12_12_1, 36 atoms in the primitive cell, 13.68 Å³ per atom, 3.31 g/cm³", "Neighbours: Cs has 10 O at 3.06 to 3.83 Å [1 more O at 3.97 Å]. B1 and B3 have 3 O at 1.35 to 1.40 Å. B2 has 4 O (2 at 1.47 and 2 at 1.48 Å). O1 has 2 B at 1.36 and 1.48 Å (123° apart) and 3 Cs (1 at 3.06, 1 at 3.69 and 1 at 3.74 Å). O2 has 2 B at 1.35 and 1.48 Å (127° apart) and 2 Cs at 3.27 and 3.83 Å. O3 and O4 have 2 B at 1.37 to 1.47 Å (117 to 120° apart) and 2 Cs at 3.16 to 3.28 Å. O5 has 2 B at 1.36 and 1.47 Å (123° apart) and 1 Cs at 3.34 Å. The shortest Cs–B distance is 3.55 Å and Cs–Cs 3.96 Å.", "Formation energy: −2.581 eV per atom, from bcc Cs (space group Im-3m), α-rhombohedral B (space group R-3m) and O₂ molecules.", "Magnetism: no moments survive from a start with parallel spins.", "Band gap (r²SCAN): 6.09 eV, direct, at Γ."]}, "run_times": {"this_calculation": ["The learned potential PET-MAD, first guess at the structure, which DFT may not use (36 atoms): 16 s on 4 vCPUs (Intel Xeon).", "ABINIT, r²SCAN single point, 2 runs (36 atoms): 11 min (12 k-points, spin-polarised, light settings) and 21 min (54 k-points) on 16 vCPUs (AMD EPYC).", "The learned potential PET-OMat, finite-difference Hessian to precondition DFT's relaxation (36 atoms): 14 s on 4 vCPUs (Intel Xeon).", "ABINIT, r²SCAN relaxation (36 atoms, 12 k-points, 3 steps): 19 min on 16 vCPUs (AMD EPYC).", "ABINIT, r²SCAN single point with band energies (36 atoms, 24 k-points, bands at 68 k-points): 12 min on 16 vCPUs (Intel Xeon).", "Together these used 17 vCPU-hours."]}}